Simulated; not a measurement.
{"formula": "LaPd2Al4Si", "space_group": "P4/nmm", "property": "electric field gradients and quadrupole couplings", "method": {"name": "r²SCAN", "program": "our DFT code", "known_error": "In our tests on 74 crystals, 83 quadrupole couplings of various elements lay typically 10% from the measured ones, and within 25% four times in five, though small ones can be far off."}, "notes": ["The gradients are for atoms at rest. Vzz is the tensor's principal value of largest size. A coupling is the size of eQVzz/h, for the isotope's tabulated quadrupole moment Q (Stone, IAEA, INDC(NDS)-0833, 2021). A site's number counts its element's sites in the structure's order."], "caution": "Some of these results are doubtful; see the notes after them.", "values": {"sites": {"La": {"Vzz_1e21_V_per_m2": 12.6, "asymmetry": 0.0, "isotope": "139La", "quadrupole_coupling_size_MHz": 62.5, "highest_NQR_line_MHz": 13.4}, "Pd1": {"Vzz_1e21_V_per_m2": 2.32, "asymmetry": 0.0, "isotope": "105Pd", "quadrupole_coupling_size_MHz": 37.0, "highest_NQR_line_MHz": 11.1}, "Pd2": {"Vzz_1e21_V_per_m2": -7.17, "asymmetry": 0.0, "isotope": "105Pd", "quadrupole_coupling_size_MHz": 114, "highest_NQR_line_MHz": 34.3}, "Al": {"Vzz_1e21_V_per_m2": 1.67, "asymmetry": 0.48, "Vzz_axis": "at 80° to its shortest bond (to Pd)", "isotope": "27Al", "quadrupole_coupling_size_MHz": 5.93, "highest_NQR_line_MHz": 1.71}, "Si": {"Vzz_1e21_V_per_m2": -1.64, "asymmetry": 0.0}}}, "structure": {"origin_choice": 2, "cell": {"a": 5.98, "c": 8.281}, "sites": [["La", "2a", 0.75, 0.25, 0], ["Pd", "2b", 0.75, 0.25, 0.5], ["Pd", "2c", 0.25, 0.25, 0.1461], ["Al", "8j", 0.0058, 0.0058, 0.3287], ["Si", "2c", 0.25, 0.25, 0.8532]], "relaxed_in": "r²SCAN", "starting_structure": "a guess, made by putting other elements into another crystal's structure, and relaxing or resizing it with learned potentials"}, "ground_state": {"method": "r²SCAN", "program": "our DFT code", "energy_above_hull_meV_per_atom": 0, "magnetic_order": "none"}, "notes_on_the_results": {"notes": ["By Löwdin's projections, Al's p orbital along the axis of Vzz holds 0.61 electrons, and the two across it 0.76 each on average. These counts move charge from anions to cations, so they compare only between sites with like neighbours, and to about 0.03 electron. In our tests an imbalance of under 0.2 electron followed the gradient poorly.", "The gradient at Pd1 and Pd2 is what is left of large parts that cancel. In our repeats of gradients over 0.3 × 10²¹ V/m² that passed our other checks, our DFT code's and VASP's sizes differed by over a quarter at 3 of 36 sites of Pd and 12 of 55 of Pt.", "At La, Pd1, Pd2 and Si, a coarser mesh of k-points may change the gradient by up to a quarter, or by 0.04 × 10²¹ V/m² where it is small."]}, "run_times": {"this_property": ["Our DFT code, r²SCAN single point with electric field gradients (16 atoms, 640 k-points): 12 s on 16 vCPUs (AMD EPYC).", "Our DFT code, r²SCAN single point with electric field gradients (16 atoms, 294 k-points): 23 s on 4 vCPUs (AMD EPYC).", "Our DFT code, r²SCAN single point (16 atoms, 294 k-points): 31 s on 4 vCPUs (AMD EPYC).", "Together these used 6.8 vCPU-minutes."]}}